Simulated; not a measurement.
{"formula": "BaMgZnV2O8", "space_group": "Iba2", "property": "effective masses", "method": {"name": "r²SCAN without spin–orbit coupling or phonons, as the bare bands' conductivity masses, averaged over each edge's carriers at 300 K", "program": "The DFT code and BoltzTraP2 26.3.1"}, "notes": ["A carrier's mass is the harmonic mean over directions.", "The distance to the next band is the least at one k-point, among the states within 0.1 eV of the edge.", "A density-of-states mass gives the effective density of states at 300 K, and can lie under the conductivity mass where a band isn't parabolic.", "Coordinates of k are in the reciprocal axes of the conventional cell.", "The remaining notes are on the crystal's structure and ground state.", "In our tests on thirteen oxides of pentavalent V, the gap in r²SCAN was from 13% narrower than the measured one to 30% wider, and more often wider."], "caution": "Some of these results are doubtful; see the notes after them.", "structure": {"cell": {"a": 8.422, "b": 12.449, "c": 12.438}, "sites": [["Ba", "8c", 0.1247, 0.2499, 0], ["Mg", "8c", 0.1262, 0.0819, 0.33], ["Zn", "8c", 0.1241, 0.4179, 0.6664], ["V", "4a", 0, 0, 0.0791], ["V", "4b", 0, 0.5, 0.4187], ["V", "8c", 0.249, 0.1697, 0.7496], ["O", "8c", 0.0966, 0.0867, 0.4969], ["O", "8c", 0.0972, 0.4127, 0.5007], ["O", "8c", 0.1171, 0.0908, 0.8219], ["O", "8c", 0.1179, 0.4074, 0.1757], ["O", "8c", 0.1328, 0.0732, 0.1574], ["O", "8c", 0.1319, 0.4269, 0.8409], ["O", "8c", 0.1517, 0.2512, 0.662], ["O", "8c", 0.1548, 0.2478, 0.3363]], "relaxed_in": "r²SCAN", "starting_structure": "a calculated one from the Materials Project"}, "values": {"electron_mass_mₑ": 3.2, "electron_masses_by_direction_mₑ": {"along a": 2.8, "along c": 3.0, "along b": 3.8}, "electron_density_of_states_mass_mₑ": 2.7, "effective_density_of_conduction_states_at_300_K_per_cm3": 1.1e+20, "conduction_bottom_at": "Γ", "distance_to_the_next_conduction_band_eV": 0.04, "hole_mass_mₑ": 12, "hole_masses_by_direction_mₑ": {"along c": 11, "along b": 12, "along a": 13}, "hole_density_of_states_mass_mₑ": 14, "effective_density_of_valence_states_at_300_K_per_cm3": 1.2e+21, "valence_top_at": "zone-boundary point k = (0, 0.5, 0.5)", "distance_to_the_next_valence_band_eV": 0.0}, "ground_state": {"method": "r²SCAN", "program": "dft", "energy_above_hull_meV_per_atom": 0, "magnetic_order": "none"}, "notes_on_the_results": {"notes": ["Two bands meet at the valence top, to within 5 meV."], "on_the_method": {"known_error": "We have no test on bands as narrow as its electrons' and holes', whose masses depend strongly on the functional, and whose real carriers often hop as small polarons."}}, "run_times": {"this_property": ["r²SCAN single point with band energies, 6 runs (52 atoms, 3×3×3 k-mesh): from 16 s (bands at 1 k-point) to 5.4 min (bands at 320 k-points) on 16 vCPUs (AMD EPYC), summing to 14 min.", "BoltzTraP2, band interpolation and Boltzmann transport (52 atoms, 20 bands, 156 irreducible k-points): 6 s on 4 vCPUs (AMD EPYC).", "Together these used 3.6 vCPU-hours."]}}